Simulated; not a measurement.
{"formula": "HfMo3Mn8", "space_group": "P3m1", "property": "Bader charges", "method": {"name": "r²SCAN, with Bader's analysis of the density", "program": "our DFT code", "known_error": "In our tests on over 100 crystals, our DFT code's and VASP's mean charges of an element differed by 0.01 e in the median, and by about 0.3 e at most, in perchlorates, where our DFT code's match a calculation with all the electrons."}, "notes": ["Sites are numbered by element in the order of the structure's list, and are given only where an element's atoms differ by 0.05 e or more.", "A Bader charge is not an oxidation state: in a salt it's usually smaller, and in an alloy it also counts how the atoms share the space.", "Our own script averages the atoms' charges, and gives any maximum of the density on a bond between two like atoms of a non-metal or metalloid to those atoms.", "Electrons between the atoms, as in an electride, count as an atom's unless the density has a maximum there.", "The values leave out spin–orbit coupling.", "The remaining notes are on the crystal's structure and ground state.", "r²SCAN can give a metal moments that are too large, or that the real one lacks, and can choose the wrong order.", "r²SCAN's large moments on Mn made several metals' volumes over 5% too large in our tests."], "caution": "The crystal's structure or ground state is in some doubt; see the notes after the results.", "values": {"mean_charges_e": {"Hf": 1.38, "Mo": -0.02, "Mn": -0.16}, "charges_of_unlike_sites_e": {"Mo1": -0.03, "Mo2": 0.1, "Mo3": -0.13, "Mn1": -0.15, "Mn2": -0.33, "Mn3": -0.18, "Mn4": -0.1}, "mean_basin_volumes_Å3": {"Hf": 13.9, "Mo": 17.5, "Mn": 13.0}}, "structure": {"cell": {"a": 4.981, "c": 7.929}, "sites": [["Hf", "1a", 0, 0, 0], ["Mo", "1a", 0, 0, 0.3686], ["Mo", "1b", "1/3", "2/3", 0.5018], ["Mo", "1b", "1/3", "2/3", 0.8476], ["Mn", "1c", "2/3", "1/3", 0.4313], ["Mn", "1c", "2/3", "1/3", 0.9306], ["Mn", "3d", 0.4936, 0.5064, 0.1857], ["Mn", "3d", 0.839, 0.161, 0.6774]], "relaxed_in": "r²SCAN", "starting_structure": "a calculated one from the Alexandria database"}, "ground_state": {"method": "r²SCAN", "program": "our DFT code", "energy_above_hull_meV_per_atom": 73, "magnetic_order": "antiferromagnetic"}, "notes_on_the_results": {"notes": ["The remaining notes are on the crystal's structure and ground state.", "A non-collinear magnetic order, of which none was calculated, is likely to be lower.", "In its magnetic order, a distortion strains the crystal by up to 0.9% and shifts atoms by up to 0.06 Å, which is averaged out in the structure that is given."]}, "run_times": {"this_property": ["Our DFT code, r²SCAN single point with Bader charges (24 atoms, 280 k-points, spin-polarised): 3.9 min on 16 vCPUs (AMD EPYC)."]}}